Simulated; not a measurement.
{"property": "capture of carriers at a defect's level", "host": "β-Si₃N₄", "formula": "Si3N4", "space_group": "P6_3/m", "defect": "C on a site of Si", "symbol": "C_Si", "level": "(-3/-4)", "series": ["Capture at the levels of C_Si in β-Si₃N₄", "Capture at the (-3/-4) level of C_Si in β-Si₃N₄, alone and with a neighbouring defect", "Capture at the (-3/-4) level of defects on a site of Si in β-Si₃N₄", "Capture at the (-3/-4) level of C on a cation's site, in several hosts"], "method": "Every value is calculated by DFT, and not measured, in our plane-wave PAW DFT code. Each is under its method's name: the screened hybrid HSE06; DD-r²SCAN, which is r²SCAN with a share of 1/ε∞ = 0.248 of unscreened exact exchange; the middle-range hybrid HISS; or plain r²SCAN, whose gap is too narrow. The cell has 168 sites, on r²SCAN's lattice, with one mean-value k-point and smooth cutoffs centred on 480 eV (HSE06 and HISS) and 510 eV (DD-r²SCAN and r²SCAN). Each charge's start came from a search of many sites, shapes and spins in r²SCAN and HSE06, on an earlier build. HSE06 relaxed those starts. To find two states that a downhill path joins, one charge's structure is then given the other charge and relaxed. Each method relaxed both states at those spins, and followed each along the line through the minima, with closed shells kept unpolarised. Lower electronic states were searched for at both minima's structures, and not at the other points. The points take a looser SCF tolerance than the default, which moved a test's energy by under 0.2 meV. Where the carrier leaves its orbital on the defect, the difference of the two curves is extended as a straight line. Levels have Kumagai and Oba's correction (Phys. Rev. B 89, 195205), and count from that method's own band edges. The ions beyond the cell are added, as a second vibration that a point charge displaces, to the relaxation energies, Huang–Rhys factors, light, barriers and cross-sections. Cross-sections follow Alkauskas, Yan and Van de Walle (Phys. Rev. B 90, 075202), on each method's anharmonic curves. All take HSE06's electron–phonon coupling with the bands within 26 meV of the edge, uncorrected for the cell's charge, and a point charge's Sommerfeld factor at HSE06's harmonic mean mass. That analysis is by our own code. There is no spin–orbit coupling, dispersion term, vibrational entropy or narrowing of the gap by vibrations.", "lab_check": {"result": "This kind missed most of the marks that were set before it was compared with measurements. Only its levels passed. The figures are HSE06's, mostly for Si, Ge and GaN, and no gate oxide or silicon nitride was checked.", "levels": "Passed in HSE06 and DD-r²SCAN, and missed in the other two. 55 of 57 were found, and missed by 0.13 eV on average (10% of the gap), and by up to 0.67. DD-r²SCAN's missed by 0.13, HISS's by 0.18 and r²SCAN's by 0.28. Differences within a host missed by 0.14 eV, which is 90% of their mean size, though those over 0.2 eV had the right sign in 93% of pairs. The only three in oxides (Ga₂O₃ and ZnO) were all about 0.4 eV too shallow (34 to 71% of their depth). HSE06's gaps of GaN and AlN are 8% too narrow, and the other hybrids' 5 to 16% too wide. Oxides' gaps may be further off.", "relaxation_energies": "Missed. 20 were too large by 0.17 eV on average (53% of the measured mean), as an offset and not a factor, and the other hybrids' were larger still. In GaN about 0.07 eV of that comes from how the measured ones are defined. Changes within a host were good to 28%, and those over 0.1 eV had the right sign in 96% of pairs. Ten phonon energies were 37% too low, largely as they leave out the ions beyond the cell.", "light": "Missed. All 16 energies were too low, by 0.45 eV on average (17%; DD-r²SCAN's missed by 12% and HISS's by 11%) and by up to 1.3 in ZnO, though changes over 0.2 eV within a host all had the right sign. Ten widths in GaN were within 11% on average, but their order was unreliable.", "cross_sections": "Missed badly. 30 of 44 got a value. The 16 that release under three times their relaxation energy were off by a median factor of 10, and by up to 10⁵. The other 14 were off by a median factor of about 6,000, and by up to 10¹⁰ or more, nearly all too low, as were all 7 at attractive centres.", "barriers": "Missed. The cross-sections' own had a value for only 11, which missed by 0.02 eV on average, or as much as their size. Of the 16 classical barriers on the curves, 8 were under 0.1 eV, and the rest were 0.12 to 2.3 eV. So a high barrier or a small cross-section here doesn't show that the real capture is slow."}, "known_error": "A random sample, of 69 levels of 25 defects, was repeated in HSE06 in a cell about twice as large, at one k-point. In gaps over 2 eV the levels moved by 0.3% of the gap on average, the relaxation energies by 1.5% of their mean and the barriers by 5% of theirs. In narrower gaps those were 1.3%, 7% and 27%, the last mostly in a few cases. Cross-sections typically moved under twofold, but at worst by over 10⁵ (in Ge). By the later, fuller set of those repeats, about one in nine distances between the minima, and one in seven Huang–Rhys factors, moved by 10% or more. Searching 26 crossings in all coordinates changed their barriers by about 20% of their mean, and lowered 5 by over 0.1 eV. In a small cell, VASP's HSE06 repeated 172 sums of the two relaxation energies to 0.3% of their mean in the wider gaps, and to 0.5% in the narrower. In one more it ended in another electronic state, and was 55% higher. A barrier that rests on an extended curve is rough. Searching 61 defects again, with three times the random moves, found a lower state at 7 of their 183 stable charges (4%).", "definitions": "Q is the mass-weighted distance along the straight line from the higher charge's minimum (x = 0) to the lower's (x = 1). A charge's relaxation energy is its energy at the other's structure above its own minimum. Its phonon energy is from the cell's curvature along Q about that minimum, and its Huang–Rhys factor counts the phonons in its relaxation. A barrier on the curves is the least classical energy at which the two states meet, with the carrier at its band's edge. Tunnelling or a crossing off the line can make a real activation energy far lower, and a repulsive centre's field adds to it. Marcus's is (released − λ)²/4λ, for the mean relaxation energy λ, where the two are within twofold. A capture is inverted if it releases more than the final charge's relaxation energy. Light's energies are vertical ones, between the level and that band's edge. They're given where they lie in the gap and both charges keep the carrier on the defect, and don't show that it glows. A width is at half height, for a Gaussian. It takes one vibration along the line for all those in the cell, and so is narrower than they would give wherever soft and stiff ones both take part. A cross-section is for direct capture by many phonons alone, into one final structure, and is the coefficient over √(3kT/m), with the density-of-states mass. It leaves out capture through excited or hydrogen-like states, other vibrations, Auger capture and light, so a real one can be far larger. The carrier is taken to be in its band, though many oxides trap holes by themselves. A host's atom between the sites, with an empty site beside it, has sometimes just swung aside by about 1 Å, with its bonds whole. A small v is a vacancy.", "notes_with_values_in_HSE06_unless_they_name_another_method": ["Some of these results are doubtful; see the notes after them."], "band_gap_eV": {"HSE06": 5.77, "DD-r²SCAN": 6.95, "HISS": 6.62, "r²SCAN": 4.99}, "level_above_valence_band_eV": {"HSE06": 5.36, "DD-r²SCAN": 6.01, "HISS": 5.95, "r²SCAN": 4.75}, "distance_between_the_minima_u½Å": {"HSE06": 4.68, "DD-r²SCAN": 4.96, "HISS": 4.96, "r²SCAN": 4.77}, "longest_move_of_an_atom_Å": {"HSE06": 0.57, "DD-r²SCAN": 0.58, "HISS": 0.57, "r²SCAN": 0.59}, "part_of_each_relaxation_energy_from_ions_beyond_the_cell_eV": 0.21, "states": [{"charge": -3, "net_spin_μB": 1, "structure_in_HSE06": "One C lies 0.93 Å from a 4-fold site of Si, with 2 N at 1.45 Å and 1 Si at 1.94 Å. Of the host's other atoms, these have drawn together: N–Si from 3.11 to 1.89 Å.", "relaxation_energy_eV": {"HSE06": 2.22, "DD-r²SCAN": 2.33, "HISS": 2.38, "r²SCAN": 2.08}, "phonon_energy_meV": {"HSE06": 42, "DD-r²SCAN": 44, "HISS": 45, "r²SCAN": 42}, "Huang_Rhys_factor": {"HSE06": 50.0, "DD-r²SCAN": 50.0, "HISS": 50.0, "r²SCAN": 47.0}}, {"charge": -4, "net_spin_μB": 0, "structure_in_HSE06": "One C lies between the sites, with 2 N at 1.52 to 1.53 Å and 2 Si at 1.87 to 1.88 Å. A 4-fold site of Si is empty, 1.36 Å from the C. Of the host's other atoms, these have drawn apart: Si–N from 1.74 to 2.70 Å.", "relaxation_energy_eV": {"HSE06": 1.71, "DD-r²SCAN": 1.91, "HISS": 1.91, "r²SCAN": 1.69}, "phonon_energy_meV": {"HSE06": 53, "DD-r²SCAN": 54, "HISS": 55, "r²SCAN": 53}, "Huang_Rhys_factor": {"HSE06": 30.0, "DD-r²SCAN": 33.0, "HISS": 33.0, "r²SCAN": 30.0}}], "electron_capture": {"reaction": "C_Si(-3) + e⁻ → C_Si(-4)", "centre": "repulsive", "energy_released_eV": {"HSE06": 0.41, "DD-r²SCAN": 0.94, "HISS": 0.67, "r²SCAN": 0.24}, "Marcus's_barrier_eV": {"HSE06": 0.31, "DD-r²SCAN": 0.16, "HISS": 0.25, "r²SCAN": 0.36}, "absorbed_light_that_frees_the_carrier_eV": {"HSE06": 2.63, "DD-r²SCAN": 3.27, "HISS": 3.06, "r²SCAN": 2.32}, "doubts_on_the_cross_section": "A point charge overstates the repulsion of so heavy or weakly screened a carrier.", "direct_multiphonon_cross_section_at_300_K_cm²": {"HSE06": "under 1e-24", "DD-r²SCAN": "under 1e-24", "HISS": "under 1e-24", "r²SCAN": "under 1e-24"}, "in_HSE06": {"coupling_eV_per_u½Å": 0.043, "coupling_taken_at": "C_Si(-4)", "Sommerfeld_factor_at_300_K": 1.1e-07}}, "hole_capture": {"reaction": "C_Si(-4) + h⁺ → C_Si(-3)", "centre": "attractive", "energy_released_eV": {"HSE06": 5.36, "DD-r²SCAN": 6.01, "HISS": 5.95, "r²SCAN": 4.75}, "barrier_rests_on_an_extended_curve_in": "DD-r²SCAN and HISS", "barrier_on_the_curves_eV": {"HSE06": "not found, as too few points count", "DD-r²SCAN": "over 2.5", "HISS": "over 2.5", "r²SCAN": "not found, as too few points count"}, "Marcus's_barrier_eV": {"HSE06": 1.47, "DD-r²SCAN": 1.79, "HISS": 1.69, "r²SCAN": 1.09}, "emitted_light_eV": {"HSE06": 3.14, "DD-r²SCAN": 3.68, "HISS": 3.57, "r²SCAN": 2.67}, "its_width_at_0_K_eV": {"HSE06": 0.63, "DD-r²SCAN": 0.64, "HISS": 0.65, "r²SCAN": 0.57}, "doubts_on_the_cross_section": "An attractive centre often captures much faster through its hydrogen-like states.", "direct_multiphonon_cross_section_at_300_K_cm²": {"DD-r²SCAN": "under 1e-24", "HISS": "under 1e-24"}, "in_HSE06": {"coupling_eV_per_u½Å": 0.058, "coupling_taken_at": "C_Si(-3)", "Sommerfeld_factor_at_300_K": 82.0}}, "agreement_between_methods": {"the_level_lies": {"in the gap's upper half": "HSE06, DD-r²SCAN, HISS and r²SCAN"}, "the_lower_barrier_on_the_curves_is": {"the electron's": "DD-r²SCAN and HISS"}, "the_electron's_capture_is": {"not inverted": "HSE06, DD-r²SCAN, HISS and r²SCAN"}, "the_hole's_capture_is": {"inverted": "HSE06, DD-r²SCAN, HISS and r²SCAN"}, "range_of_λ_among_the_hybrids_as_percent_of_its_mean": 9}, "atoms_in_HSE06": {"orbital_that_takes_the_carrier": "By Löwdin's projections at x = 0.4 and one k-point, which can make like atoms differ, it has 54% on C1 (mostly p), 9% on N1 (mostly p) and 6% on Si2 (mostly p), and 2% on the half of the atoms that is furthest from the defect.", "bonds_and_near_distances_that_change_most_Å_from_-3_to_-4": ["Si2–C1 2.530 → 1.871", "N3–Si3 1.888 → 2.477", "Si1–N6 2.132 → 2.697", "Si3–N7 2.093 → 1.829", "Si2–N5 1.732 → 1.857", "Si1–N3 1.714 → 1.635"], "columns": "atom | place at x = 0, in Å from the defect's middle | move to x = 1, in Å | moments at x = 0 and 1, in μB | Bader charges likewise", "nearest_atoms": ["C1 | 0.00 0.00 0.00 | 0.00 -0.56 0.11 | 0.56 0.00 | 0.10 -0.72", "N1 | -1.27 -0.44 0.55 | -0.13 0.20 0.08 | 0.10 0.00 | -2.01 -1.98", "N2 | 1.27 -0.45 0.56 | 0.10 0.07 0.18 | 0.06 0.00 | -1.99 -1.92", "Si1 | 0.10 0.61 -1.83 | 0.00 -0.26 0.31 | 0.03 0.00 | 3.13 3.13", "N3 | 0.66 2.10 -1.20 | -0.23 -0.22 0.16 | 0.03 0.00 | -2.33 -2.30", "Si2 | 1.18 -2.15 0.60 | -0.14 0.10 -0.07 | 0.03 0.00 | 3.18 3.14", "N4 | 0.40 -2.67 -0.86 | 0.14 -0.27 -0.10 | 0.01 0.00 | -2.40 -2.39", "Si3 | 2.37 2.85 -0.90 | 0.28 0.13 0.04 | 0.00 0.00 | 3.17 3.17", "N5 | 2.79 -2.81 0.62 | -0.04 0.03 -0.03 | 0.01 0.00 | -2.40 -2.38", "N6 | -0.04 1.60 -3.72 | 0.07 0.10 -0.15 | 0.00 0.00 | -2.33 -2.32", "N7 | 4.10 4.02 -0.84 | 0.04 0.01 -0.01 | 0.00 0.00 | -2.33 -2.38"]}, "curves_in_HSE06": {"columns": "x | Q in u½Å | the cell's energy in eV above its own minimum, of C_Si(-3) | of C_Si(-4). Brackets mark a point that the curve leaves out, as one charge's electrons are changing their state there or before it, and a dash one that wasn't obtained.", "points": ["-0.59 | -2.74 | 2.641 | 3.907", "-0.45 | -2.13 | 1.433 | 2.831", "-0.32 | -1.49 | 0.625 | 2.118", "-0.21 | -1.00 | 0.257 | 1.790", "0.00 | 0.00 | 0.000 | 1.501", "0.20 | 0.94 | 0.142 | 1.404", "0.40 | 1.87 | 0.428 | 1.179", "0.60 | 2.81 | 0.755 | 0.735", "0.80 | 3.74 | 1.226 | 0.239", "1.00 | 4.68 | 2.014 | 0.000", "1.16 | 5.44 | (2.919) | 0.223", "1.26 | 5.90 | (3.544) | 0.622", "1.38 | 6.45 | – | 1.426", "1.50 | 7.00 | – | 2.630"]}, "host_crystal": {"primitive_cell_Å": ["0.0000 0.0000 -2.9061", "3.8027 -6.5865 0.0000", "-7.6055 0.0000 0.0000"], "supercell_matrix": [[0, 2, 1], [0, 1, -1], [-4, -1, 0]], "nearest_image_Å": 13.2, "means_over_directions_in_r²SCAN": {"optical_permittivity": 4.02, "static_permittivity": 7.75, "mean_longitudinal_optical_phonon_meV": 130}, "masses_of_one_band_and_valley_in_HSE06": {"electron": {"density_of_states": 0.71, "harmonic_mean": 0.47}, "hole": {"density_of_states": 1.0, "harmonic_mean": 0.96}}}, "notes_on_the_results": {"notes_with_values_in_HSE06_unless_they_name_another_method": ["C_Si(-3) is never the lowest charge (a negative U), by at least 0.01 eV: -2 and -4 are equal at 5.37 eV from the valence band's edge.", "In C_Si(-4), C has left its site.", "The search for starts, in HSE06 or r²SCAN, met a state a little under its own lowest C_Si(-4), at this charge or another, in which the host had rearranged further or another defect had formed. That state wasn't taken as a start.", "In HSE06, DD-r²SCAN, HISS and r²SCAN the charge correction of C_Si(-4) is large or fits poorly, so the level is less sure.", "In DD-r²SCAN, HISS and r²SCAN the curves leave out one or more points at or between the minima, from where the energy or slope breaks from their trend, so barriers beyond that are less sure."]}, "run_times": ["HSE06 relaxation and search for lower electronic states in our DFT code, 3 runs (168 atoms): 17 to 21 s each on one H100.", "HSE06 in our DFT code: both charges' relaxations, the points of both curves, and the searches for lower electronic states (168 atoms): 121 s on one H100.", "HSE06 relaxation of the perfect supercell, and band edges in the primitive cell, in our DFT code (168 atoms): 27 s on one H200.", "HSE06 electron–phonon couplings with the band edges in our DFT code (168 atoms): 102 s on one H100.", "DD-r²SCAN in our DFT code: both charges' relaxations, the points of both curves, and the searches for lower electronic states (168 atoms): 151 s on one H100.", "DD-r²SCAN relaxation of the perfect supercell, and band edges in the primitive cell, in our DFT code (168 atoms): 17 s on one H200.", "HISS in our DFT code: both charges' relaxations, the points of both curves, and the searches for lower electronic states (168 atoms): 166 s on one H100.", "HISS relaxation of the perfect supercell, and band edges in the primitive cell, in our DFT code (168 atoms): 37 s on one H200.", "r²SCAN in our DFT code: both charges' relaxations, the points of both curves, and the searches for lower electronic states (168 atoms): 373 s on 32 vCPUs (Intel Xeon).", "r²SCAN relaxation of the perfect supercell, and band edges in the primitive cell, in our DFT code (168 atoms): 12 s on 32 vCPUs (AMD EPYC)."]}